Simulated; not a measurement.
{"material": "amorphous HfSiO₄", "defect": "Ni in place of Si", "method": "These results are calculated by density functional theory, in the hybrid HSE06 unless a key names another functional. The film is modelled by 6 periodic cells, with no surface, which were chosen from 8 for a low energy, a wide gap and few dangling bonds. First the learned potential PET-MAD-S 1.6 quenched them from the melt at about 70 K/ps, with springs to keep hot anions from pairing. r²SCAN then aged each by keeping whichever of over 100 local disturbances lowered it, and r²SCAN+rVV10 relaxed it to zero stress. Plain r²SCAN then relaxed its atoms once more. Each site is a random Si atom of a cell. The film only relaxes about the defect, and isn't melted or annealed with it, so an impurity that was there during growth may be bonded otherwise. Our plane-wave PAW DFT code relaxed each charge at fixed volume and spin, first in r²SCAN (500 eV) from distorted starts and from the neighbouring charges' structures, and then in HSE06 (450 eV) from the best of those, and at some sites also from the bond that two holes make in the cell with nothing added, at Γ. Spin–orbit coupling and zero-point motion are left out. Charged cells have Kumagai and Oba's correction, and vertical levels that of Gake et al., both in our own code, with the film's dielectric constants from perturbation theory in r²SCAN, at Γ in one to three of its cells. A carrier that is trapped away from the defect gets a point charge of its own, even in a neutral cell. Where such a neutral has one pair and no spin, the defect's point charge is shifted by the dipole of the ions' moves. With a distant carrier the correction is rough, and can be off by more than the error stated below.", "known_error": "In our tests, mostly on vacancies, H and main-group guests in oxides and nitrides, a site's thermodynamic level in HSE06 moved by 0.05 eV in VASP at the same structures (root mean square), by 0.2 in a cell four times as large, and by 0.2 with 60% more starts, which moved a mean of six sites by 0.1. Most hardly moved, and a few by 1 eV or more. Those starts moved HSE06's vertical levels by 0.4 eV, and formation energies in both HSE06 and r²SCAN by 0.2, apart from two sites in Si₃N₄. Where we compared them, HSE06's gaps of such cells lay from about 1.5 eV under measured ones (SiO₂ and AlN) to about 1 over (Nb₂O₅), so whether a level near an edge is in a real film's gap isn't settled.", "check_against_measurements": "In HSE06, eleven vertical levels in amorphous oxides were 0.9 eV from measured absorption, photoemission and detrapping energies (root mean square), which misses our bar of 0.6, though an absorption also has the attraction that these leave out. The error in a change was 1.2 eV, against 2.1 for predicting none. HSE06's thermodynamic levels in two silicate glasses failed against redox potentials in melts: under 80% of pairs were in order, and changes were worse than predicting none. A melt compensates each charge and these cells don't, and the errors follow the defect's charge, by about 1 eV for each unit.", "definitions": "A level is the Fermi level at which two relaxed charges are equal in energy, whatever barrier lies between them. A vertical level keeps the atoms of its first charge, and has no attraction between electron and hole. Each method's edges are its own highest filled and lowest empty levels of the same cell with nothing added. They can be tail states, and they and the film's own traps can lie on the miscoordinated atoms that a fast quench leaves. U is the level at which a charge gains an electron less that at which it loses one. It is given only at sites where every carrier is on or beside the defect, and the spin on the Ni changes in both steps with no bond between anions made or broken, so its mean needn't be the difference of the mean levels. A carrier counts as spread if under about half of it lies in a sphere of 15 atoms' volume. So small a cell can't hold a shallow, hydrogen-like state. A state with no unpaired electron is spin-restricted. Some vertical levels' final states were also tried with two unpaired electrons, of parallel or opposed spins, and the lowest that is on or beside the defect counts. Each method has its own state of each charge, which is the lowest that it found before any correction, except that one with a spread carrier has to be 0.7 eV lower to count, and one with a carrier trapped elsewhere 0.5 eV. Charges that weren't tried can be lower, as the film itself can trap further carriers. A bond is any contact within 0.45 Å of the covalent radii's sum that no third atom bridges at over 80°. But two cations, or two anions, that have two N or O neighbours in common count as bonded only if they share a filled orbital near the gap. Formation energies have the Fermi level at the method's own valence edge, and exchange atoms with fcc Ni and Si. They leave out what the glass itself gained, where undoing the defect shows a gain. If the Ni held all the change, its formal valence would be the charge plus 4. An atom's spin or share is that in its Voronoi cell. Where a state lists contacts between the film's cations, two that have an N or O neighbour in common appear only if they share a filled orbital near the gap. A real bond can be missing from that list.", "charges_tried": ["+1", "0", "−1", "−2", "−3"], "site": "6 of 6", "place_angstrom": [2.06, 10.32, 3.7], "bonds_of_the_Si_that_was_there_in_r2scan": "O at 1.60, O at 1.62, O at 1.63, O at 1.68 Å", "the_host_cells_atoms_by_number_of_bonds_in_r2scan": {"Hf": {"5": 3, "6": 12, "7": 3}, "O": {"2": 36, "3": 36}, "Si": {"4": 18}}, "structure_before_relaxing_made_from_the_r2scan_host": {"lattice_angstrom": [[11.503, -0.005, 0.246], [-0.005, 11.708, -0.087], [0.246, -0.087, 11.244]], "positions_angstrom": {"Hf1": [4.73, 9.12, 5.4], "Hf2": [11.22, 11.03, 1.56], "Hf3": [3.26, 10.63, 8.06], "Hf4": [6.1, 2.56, 10.02], "Hf5": [11.15, 4.14, 5.41], "Hf6": [0.31, 0.24, 9.45], "Hf7": [7.0, 9.18, 3.42], "Hf8": [7.96, 3.81, 1.02], "Hf9": [5.01, 0.48, 4.88], "Hf10": [8.44, 10.36, 5.98], "Hf11": [10.75, 2.57, 1.66], "Hf12": [3.76, 6.9, 3.51], "Hf13": [0.2, 5.58, 2.58], "Hf14": [6.19, 4.19, 4.73], "Hf15": [1.15, 3.53, 7.86], "Hf16": [9.31, 4.44, 9.1], "Hf17": [8.78, 1.14, 3.91], "Hf18": [2.84, 3.65, 4.81], "O19": [5.08, 11.12, 8.54], "O20": [7.39, 2.62, 5.31], "O21": [8.07, 10.08, 10.47], "O22": [9.92, 3.2, 11.4], "O23": [4.56, 1.51, 2.3], "O24": [4.51, 2.45, 4.93], "O25": [8.38, 10.76, 4.04], "O26": [1.13, 10.72, 4.95], "O27": [1.14, 11.14, 7.56], "O28": [5.47, 7.88, 3.83], "O29": [8.85, 7.53, 6.06], "O30": [4.18, 7.17, 1.52], "O31": [2.45, 2.82, 10.64], "O32": [10.13, 10.99, 9.15], "O33": [10.37, 10.15, 6.42], "O34": [10.85, 6.95, 7.58], "O35": [1.98, 6.53, 2.33], "O36": [0.61, 4.25, 0.92], "O37": [5.68, 4.45, 6.58], "O38": [0.27, 2.0, 8.65], "O39": [9.81, 2.66, 5.28], "O40": [4.0, 8.75, 7.37], "O41": [4.64, 1.43, 10.72], "O42": [2.02, 6.72, 7.61], "O43": [6.63, 2.12, 0.71], "O44": [2.31, 2.56, 3.18], "O45": [0.53, 8.11, 9.31], "O46": [8.84, 2.58, 2.45], "O47": [6.76, 9.24, 5.72], "O48": [8.51, 5.93, 8.13], "O49": [2.34, 0.88, 1.07], "O50": [6.34, 3.58, 2.67], "O51": [1.36, 5.11, 4.4], "O52": [9.48, 10.23, 1.32], "O53": [10.56, 0.79, 2.93], "O54": [6.78, 1.02, 3.3], "O55": [6.97, 9.44, 1.51], "O56": [10.72, 6.71, 1.57], "O57": [3.85, 10.98, 6.02], "O58": [3.78, 7.14, 5.62], "O59": [7.65, 5.52, 4.67], "O60": [10.01, 5.72, 10.44], "O61": [7.64, 3.94, 10.27], "O62": [2.98, 5.41, 11.24], "O63": [4.44, 6.16, 8.07], "O64": [8.8, 0.68, 6.1], "O65": [1.87, 8.01, 0.22], "O66": [6.29, 0.24, 6.39], "O67": [1.07, 8.8, 6.71], "O68": [2.98, 0.01, 3.55], "O69": [2.47, 0.39, 9.62], "O70": [3.12, 4.03, 7.05], "O71": [11.27, 0.98, 0.4], "O72": [0.74, 10.19, 10.8], "O73": [3.01, 9.03, 3.99], "O74": [6.84, 1.36, 8.74], "O75": [4.89, 3.74, 9.03], "O76": [7.73, 10.74, 7.99], "O77": [4.26, 5.01, 4.05], "O78": [1.16, 2.95, 5.82], "O79": [8.34, 5.67, 1.42], "O80": [8.46, 7.83, 3.58], "O81": [10.28, 5.95, 4.47], "O82": [1.17, 4.69, 9.47], "O83": [10.96, 4.36, 7.49], "O84": [5.42, 10.47, 3.91], "O85": [8.8, 7.98, 0.19], "O86": [8.98, 8.61, 8.41], "O87": [11.08, 3.72, 3.33], "O88": [8.7, 2.96, 7.78], "O89": [1.09, 10.15, 2.43], "O90": [2.82, 9.36, 9.46], "Si91": [2.98, 1.28, 2.51], "Si92": [8.6, 2.3, 6.36], "Si93": [3.53, 7.18, 7.22], "Si94": [1.56, 8.88, 10.3], "Si95": [0.46, 10.25, 6.33], "Si96": [6.07, 2.03, 2.23], "Si97": [6.41, 0.03, 7.99], "Si98": [2.75, 6.85, 0.89], "Si99": [9.26, 7.24, 7.6], "Si100": [3.07, 1.34, 10.81], "Si101": [0.71, 7.64, 7.78], "Si102": [1.84, 4.31, 10.87], "Si103": [9.43, 6.55, 0.59], "Si104": [4.55, 4.57, 7.71], "Si105": [8.79, 6.67, 4.64], "Si106": [8.82, 10.08, 9.07], "Si107": [8.27, 9.43, 0.6], "Ni108": [2.06, 10.32, 3.7]}}, "gap_in_hse06_ev": 5.85, "gap_in_r2scan_ev": 4.68, "levels": [{"charges": "+1/0", "above_valence_edge_in_hse06_ev": 1.98, "below_conduction_edge_in_hse06_ev": 3.87, "above_valence_edge_in_r2scan_ev": 0.67, "notes_on_hse06": ["Here a carrier lies mainly on the film's atoms beyond the defect's first neighbours at charge +1, in a trap that the film has anyway or that the defect made."]}, {"charges": "0/−1", "above_valence_edge_in_hse06_ev": 0.85, "below_conduction_edge_in_hse06_ev": 5.0, "above_valence_edge_in_r2scan_ev": 0.51, "notes_on_hse06": ["Here the spin changes on the atoms beside the Ni, and hardly on the Ni itself."]}, {"charges": "−1/−2", "above_valence_edge_in_hse06_ev": 2.83, "below_conduction_edge_in_hse06_ev": 3.02, "above_valence_edge_in_r2scan_ev": 2.39}, {"charges": "−2/−3", "above_valence_edge_in_hse06_ev": 6.0, "below_conduction_edge_in_hse06_ev": -0.14, "above_valence_edge_in_r2scan_ev": 4.89, "notes_on_hse06": ["Here it lies above the conduction edge, so charge −3 is at best metastable."]}, {"charges": "+1/−1", "above_valence_edge_in_hse06_ev": 1.42, "below_conduction_edge_in_hse06_ev": 4.44, "above_valence_edge_in_r2scan_ev": 0.59, "notes_on_hse06": ["Here a carrier lies mainly on the film's atoms beyond the defect's first neighbours at charge +1, in a trap that the film has anyway or that the defect made."]}], "vertical_levels": [{"from_charge": "0", "to_charge": "−1", "above_valence_edge_in_hse06_ev": 2.12, "below_conduction_edge_in_hse06_ev": 3.74}, {"from_charge": "−1", "to_charge": "−2", "above_valence_edge_in_hse06_ev": 4.08, "below_conduction_edge_in_hse06_ev": 1.77}, {"from_charge": "−2", "to_charge": "−1", "above_valence_edge_in_hse06_ev": 1.61, "below_conduction_edge_in_hse06_ev": 4.24}, {"from_charge": "−3", "to_charge": "−2", "above_valence_edge_in_hse06_ev": 4.08, "below_conduction_edge_in_hse06_ev": 1.77}], "u_by_charge_in_hse06_ev": {"−2": 3.16}, "states_in_hse06": [{"charge": "+1", "unpaired_electrons": 3, "carriers": "some trapped elsewhere in the film", "lowest_of_the_charges_tried_at_fermi_levels": "below 1.42 eV", "formation_energy_in_r2scan_ev": 7.69, "correction_included_in_hse06_ev": 0.38, "bonds_of_the_added_Ni": "O at 1.76, O at 1.81, O at 1.86, O at 1.91 Å", "new_bonds_between_anions": ["O79–O87 at 1.45 Å"], "atoms_with_most_spin": [{"atom": "Ni108", "spin": 2.18}, {"atom": "O89", "spin": 0.28, "from_the_added_atom_angstrom": 1.8, "bonds": "Ni at 1.76, Hf at 1.91 Å"}, {"atom": "O26", "spin": 0.19, "from_the_added_atom_angstrom": 1.8, "bonds": "Si at 1.58, Ni at 1.81 Å"}, {"atom": "O73", "spin": 0.15, "from_the_added_atom_angstrom": 1.9, "bonds": "Ni at 1.86, Hf at 2.08, Hf at 2.11 Å"}], "trapped_pairs": [{"what": "two holes, in a new bond", "mainly_on": [{"atom": "O79", "from_the_added_atom_angstrom": 7.0, "bonds": "O at 1.46, Hf at 2.13, Hf at 2.34, Hf at 2.46 Å"}, {"atom": "O87", "from_the_added_atom_angstrom": 5.7, "bonds": "O at 1.46, Hf at 2.12, Hf at 2.17, Hf at 2.29 Å"}]}], "other_minima": [{"uncorrected_energy_over_this_in_hse06_ev": 1.23, "unpaired_electrons": 3}, {"uncorrected_energy_over_this_in_hse06_ev": 1.23, "unpaired_electrons": 5}, {"uncorrected_energy_over_this_in_hse06_ev": 1.29, "unpaired_electrons": 3}, {"uncorrected_energy_over_this_in_hse06_ev": 1.37, "unpaired_electrons": 1}, {"uncorrected_energy_over_this_in_hse06_ev": 1.52, "unpaired_electrons": 5}, {"uncorrected_energy_over_this_in_hse06_ev": 1.52, "unpaired_electrons": 3}, {"uncorrected_energy_over_this_in_hse06_ev": 1.73, "unpaired_electrons": 5}, {"uncorrected_energy_over_this_in_hse06_ev": 1.88, "unpaired_electrons": 3}, {"uncorrected_energy_over_this_in_hse06_ev": 1.91, "unpaired_electrons": 1}, {"uncorrected_energy_over_this_in_hse06_ev": 2.22, "unpaired_electrons": 1}], "unpaired_electrons_tried_in_either_method": [1, 3, 5], "starts": {"HSE06": 11, "r²SCAN": 21}, "largest_force_ev_per_angstrom": 0.041, "relaxed_positions_of_atoms_that_moved_over_0.15_angstrom": {"Hf4": [6.29, 2.58, 9.97], "Hf5": [11.14, 4.08, 5.61], "Hf10": [8.34, 10.49, 6.02], "Hf12": [3.84, 6.98, 3.31], "Hf14": [5.94, 4.09, 4.79], "Hf15": [1.15, 3.37, 8.07], "Hf16": [9.69, 3.94, 9.31], "Hf17": [8.93, 1.02, 3.83], "Hf18": [2.86, 3.7, 4.65], "O20": [6.99, 2.78, 5.87], "O21": [7.99, 9.67, 10.54], "O22": [10.02, 3.33, 11.31], "O23": [4.61, 1.73, 2.11], "O24": [4.48, 2.38, 4.7], "O25": [8.54, 10.73, 4.03], "O26": [0.9, 10.95, 4.94], "O28": [5.57, 7.91, 3.56], "O29": [8.62, 7.05, 6.53], "O30": [4.05, 7.15, 1.31], "O31": [2.05, 2.85, 10.57], "O32": [9.96, 10.97, 9.3], "O33": [10.24, 10.14, 6.52], "O34": [11.01, 6.92, 7.37], "O36": [0.54, 4.33, 1.06], "O37": [4.42, 4.35, 6.22], "O38": [-0.15, 2.02, 8.75], "O39": [9.55, 2.84, 5.29], "O41": [4.5, 1.92, 10.51], "O42": [2.16, 6.73, 7.34], "O45": [0.65, 8.06, 9.11], "O46": [8.86, 2.2, 2.17], "O47": [6.92, 9.15, 5.5], "O48": [9.19, 5.8, 8.9], "O49": [2.44, 0.97, 0.97], "O50": [6.5, 3.6, 2.82], "O51": [1.21, 5.02, 4.35], "O52": [9.57, 10.37, 1.16], "O53": [10.75, 0.79, 2.94], "O54": [6.79, 1.13, 3.47], "O55": [6.96, 10.5, 1.72], "O56": [10.46, 7.04, 2.15], "O58": [4.18, 7.05, 5.56], "O59": [7.4, 5.38, 4.96], "O60": [8.38, 5.68, 12.86], "O61": [7.82, 3.89, 10.39], "O62": [2.69, 5.48, 11.03], "O64": [8.71, 0.79, 6.0], "O65": [1.7, 8.05, 0.17], "O66": [6.36, -0.01, 6.48], "O67": [1.11, 8.9, 6.58], "O68": [3.21, 0.16, 3.53], "O69": [2.41, 0.53, 9.51], "O70": [3.01, 3.93, 8.31], "O72": [0.7, 10.2, 10.65], "O73": [3.14, 8.83, 4.06], "O74": [6.97, 1.1, 8.92], "O75": [5.62, 3.79, 8.59], "O76": [7.65, 10.43, 8.09], "O77": [4.16, 5.01, 3.75], "O78": [1.4, 3.09, 6.03], "O79": [9.9, 4.38, 2.66], "O80": [8.46, 7.44, 3.8], "O81": [10.16, 5.73, 4.84], "O82": [0.5, 4.62, 9.62], "O85": [8.08, 8.34, 1.58], "O86": [9.23, 8.44, 8.63], "O87": [10.9, 3.61, 3.38], "O88": [8.76, 2.86, 7.91], "O89": [1.13, 10.05, 2.29], "Si92": [8.43, 2.37, 6.43], "Si93": [3.72, 7.14, 7.12], "Si97": [6.4, -0.14, 8.11], "Si98": [2.58, 6.85, 0.78], "Si99": [9.48, 7.02, 7.91], "Si100": [2.99, 1.51, 10.7], "Si101": [0.85, 7.65, 7.57], "Si102": [1.53, 4.37, 10.86], "Si103": [8.86, 7.05, 2.21], "Si104": [4.42, 4.53, 7.84], "Si105": [8.65, 6.37, 5.07], "Si106": [8.8, 9.88, 9.18], "Si107": [8.1, 9.84, 0.85]}}, {"charge": "0", "unpaired_electrons": 4, "carriers": "on or beside the defect", "formation_energy_in_r2scan_ev": 8.37, "bonds_of_the_added_Ni": "O at 1.73, O at 1.78, O at 1.85, O at 1.92 Å", "atoms_with_most_spin": [{"atom": "Ni108", "spin": 2.15}, {"atom": "O73", "spin": 0.88, "from_the_added_atom_angstrom": 1.9, "bonds": "Ni at 1.85, Hf at 2.25, Hf at 2.33 Å"}, {"atom": "O89", "spin": 0.43, "from_the_added_atom_angstrom": 1.7, "bonds": "Ni at 1.73, Hf at 1.97 Å"}, {"atom": "O26", "spin": 0.24, "from_the_added_atom_angstrom": 1.8, "bonds": "Si at 1.59, Ni at 1.78 Å"}], "other_minima": [{"uncorrected_energy_over_this_in_hse06_ev": -0.26, "unpaired_electrons": 4, "carriers": "some trapped elsewhere in the film"}, {"uncorrected_energy_over_this_in_hse06_ev": 0.09, "unpaired_electrons": 2, "carriers": "some trapped elsewhere in the film"}, {"uncorrected_energy_over_this_in_hse06_ev": 0.14, "unpaired_electrons": 2}], "unpaired_electrons_tried_in_either_method": [0, 2, 4], "starts": {"HSE06": 4, "r²SCAN": 17}, "largest_force_ev_per_angstrom": 0.041, "relaxed_positions_of_atoms_that_moved_over_0.15_angstrom": {"O23": [4.46, 1.99, 2.09], "O26": [1.04, 10.97, 5.07], "O27": [1.12, 11.01, 7.67], "O45": [0.65, 8.2, 9.25], "O54": [6.61, 1.05, 3.25], "O55": [6.92, 9.3, 1.5], "O67": [0.97, 8.77, 6.58], "O68": [3.24, 0.17, 3.5], "O73": [3.17, 8.98, 3.94], "O74": [6.76, 1.45, 8.61], "O89": [0.94, 10.06, 2.4], "O90": [2.93, 9.44, 9.59]}}, {"charge": "−1", "unpaired_electrons": 3, "carriers": "on or beside the defect", "lowest_of_the_charges_tried_at_fermi_levels": "above 1.42 eV and below 2.83 eV", "formation_energy_in_r2scan_ev": 8.87, "correction_included_in_hse06_ev": 0.12, "bonds_of_the_added_Ni": "O at 1.76, O at 1.80, O at 1.84, O at 1.94 Å", "atoms_with_most_spin": [{"atom": "Ni108", "spin": 2.17}, {"atom": "O89", "spin": 0.27, "from_the_added_atom_angstrom": 1.8, "bonds": "Ni at 1.76, Hf at 1.92 Å"}, {"atom": "O26", "spin": 0.21, "from_the_added_atom_angstrom": 1.8, "bonds": "Si at 1.59, Ni at 1.80 Å"}, {"atom": "O73", "spin": 0.16, "from_the_added_atom_angstrom": 1.8, "bonds": "Ni at 1.84, Hf at 2.10, Hf at 2.13 Å"}], "unpaired_electrons_tried_in_either_method": [1, 3], "starts": {"HSE06": 1, "r²SCAN": 16}, "largest_force_ev_per_angstrom": 0.036, "relaxed_positions_of_atoms_that_moved_over_0.15_angstrom": {"O23": [4.48, 1.92, 2.12], "O26": [1.04, 10.98, 5.06], "O27": [1.13, 10.99, 7.67], "O42": [1.98, 6.69, 7.43], "O45": [0.71, 8.19, 9.19], "O58": [4.01, 7.04, 5.67], "O67": [0.93, 8.77, 6.53], "O68": [3.21, 0.16, 3.55], "O73": [3.12, 8.83, 4.1], "O90": [2.96, 9.45, 9.62]}}, {"charge": "−2", "unpaired_electrons": 2, "carriers": "on or beside the defect", "lowest_of_the_charges_tried_at_fermi_levels": "above 2.83 eV", "formation_energy_in_r2scan_ev": 11.26, "correction_included_in_hse06_ev": 0.6, "bonds_of_the_added_Ni": "O at 1.88, O at 1.90, O at 1.98, O at 2.03 Å", "atoms_with_most_spin": [{"atom": "Ni108", "spin": 1.79}], "unpaired_electrons_tried_in_either_method": [0, 2], "starts": {"HSE06": 1, "r²SCAN": 18}, "largest_force_ev_per_angstrom": 0.009, "relaxed_positions_of_atoms_that_moved_over_0.15_angstrom": {"Hf10": [8.35, 10.48, 5.99], "O23": [4.47, 2.0, 2.09], "O26": [0.85, 11.17, 5.09], "O27": [1.1, 10.98, 7.71], "O28": [5.63, 7.79, 3.8], "O33": [10.22, 10.2, 6.6], "O40": [3.84, 8.72, 7.34], "O42": [1.97, 6.71, 7.31], "O45": [0.77, 8.21, 9.12], "O54": [6.64, 1.09, 3.26], "O58": [4.14, 6.99, 5.69], "O63": [4.3, 6.13, 8.19], "O67": [0.91, 8.84, 6.47], "O68": [3.26, 0.22, 3.56], "O73": [3.18, 8.72, 4.09], "O89": [0.86, 10.07, 2.45], "O90": [3.0, 9.47, 9.64], "Si95": [0.33, 10.37, 6.33], "Si96": [6.03, 2.19, 2.22], "Si101": [0.73, 7.7, 7.6], "Ni108": [2.05, 10.33, 3.88]}}, {"charge": "−3", "unpaired_electrons": 1, "carriers": "on or beside the defect", "formation_energy_in_r2scan_ev": 16.15, "correction_included_in_hse06_ev": 1.48, "bonds_of_the_added_Ni": "O at 1.88, O at 1.95, O at 2.05 Å", "atoms_with_most_spin": [{"atom": "Ni108", "spin": 1.07}], "other_minima": [{"uncorrected_energy_over_this_in_hse06_ev": -0.05, "unpaired_electrons": 3, "carriers": "some trapped elsewhere in the film"}], "unpaired_electrons_tried_in_either_method": [1, 3], "starts": {"HSE06": 2, "r²SCAN": 18}, "largest_force_ev_per_angstrom": 0.036, "relaxed_positions_of_atoms_that_moved_over_0.15_angstrom": {"Hf2": [11.18, 10.92, 1.69], "O21": [7.93, 10.0, 10.44], "O23": [4.45, 2.07, 2.07], "O26": [0.91, 11.21, 5.1], "O27": [1.09, 10.97, 7.72], "O28": [5.61, 7.77, 3.78], "O32": [10.06, 10.98, 9.29], "O33": [10.24, 10.19, 6.56], "O40": [3.83, 8.73, 7.33], "O42": [1.98, 6.72, 7.36], "O45": [0.73, 8.23, 9.13], "O50": [6.43, 3.71, 2.69], "O52": [9.32, 10.44, 1.25], "O54": [6.61, 1.11, 3.25], "O58": [4.14, 6.96, 5.71], "O63": [4.31, 6.14, 8.21], "O67": [0.92, 8.84, 6.47], "O68": [3.28, 0.25, 3.54], "O73": [3.16, 8.66, 4.1], "O79": [8.24, 5.76, 1.34], "O85": [8.93, 8.08, 0.24], "O89": [0.45, 9.59, 2.48], "O90": [2.98, 9.46, 9.62], "Si91": [3.01, 1.44, 2.49], "Si95": [0.36, 10.38, 6.29], "Si96": [6.01, 2.21, 2.22], "Si101": [0.73, 7.72, 7.6], "Ni108": [1.69, 10.66, 3.4]}}]}